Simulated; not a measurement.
{"formula": "BiSc6S4", "space_group": "Cmcm", "property": "orbital make-up of the electronic states", "method": {"name": "r²SCAN, with Löwdin's projections of the states", "program": "our DFT code", "known_error": "In our tests on 61 crystals, our DFT code and VASP agreed within 0.05 eV on a centre and 1 point on a share nine times in ten, but another choice of orbitals often changes a share by 10 to 60% of itself, and typically moves a centre by 0.1 eV, or by 0.3 for an early metal's d and 0.7 for a metal's p."}, "notes": ["Our DFT code projects the states on free atoms' orbitals, made orthogonal by Löwdin's method, and our own script averages over energy, so counts and shares are approximate.", "A shell's centre is the mean energy of the middle 80% of its filled states, over all its element's atoms, and its marks are the means around their 10% and 90% points. Its count includes its share of the bonds, so a formally empty shell has one too.", "Energies are from the Fermi level, and states are counted down to −17 eV. A shell may have gaps between its marks, so its centre is a mean and needn't be a level. Weight in a distant band can pull a mark far out, and the centre too.", "Densities of states are of both spins, and are converged to about 5%, except beside narrow peaks and in dips. Those at the Fermi level are averaged over about 0.1 eV, so beside a steep edge they take in its tail.", "The rest of the states lies in shells that aren't named, such as most elements' outer s, or in no orbital, as between the atoms. Most metals' empty p shells aren't projected on, so their neighbours' counts and shares take in part of that weight.", "The d shell of Sc is wide enough to take in part of the neighbours' states, so its weight in the filled states and at the Fermi level can be too high.", "These states are calculated without spin–orbit coupling, which would split Bi 6p."], "structure": {"cell": {"a": 3.808, "b": 12.109, "c": 18.783}, "sites": [["Bi", "4c", 0, 0.1655, 0.25], ["Sc", "4a", 0, 0, 0], ["Sc", "4c", 0, 0.8523, 0.25], ["Sc", "8f", 0, 0.274, 0.0825], ["Sc", "8f", 0, 0.4644, 0.6578], ["S", "8f", 0, 0.0942, 0.6218], ["S", "8f", 0, 0.3625, 0.5414]], "relaxed_in": "r²SCAN", "starting_structure": "a calculated one from the Alexandria database"}, "values": {"filled_shells": {"Bi 6s": {"electrons_per_atom": 1.6, "centre_eV": -11.76, "lower_mark_eV": -12.1, "upper_mark_eV": -10.6}, "Bi 6p": {"electrons_per_atom": 4.0, "centre_eV": -3.28, "lower_mark_eV": -5.0, "upper_mark_eV": -1.9}, "Sc 3d": {"electrons_per_atom": 2.0, "centre_eV": -2.85, "lower_mark_eV": null, "upper_mark_eV": -0.3}, "S 3p": {"electrons_per_atom": 4.7, "centre_eV": -5.71, "lower_mark_eV": -6.9, "upper_mark_eV": -4.7}}, "states_at_the_fermi_level_per_eV_per_atom": 0.52, "mean_states_per_eV_per_atom_in_ranges_from_the_fermi_level": {"−1.5 to 0 eV": 0.42, "−0.3 to 0 eV": 0.43, "0 to 0.3 eV": 0.71, "0 to 1.5 eV": 0.87}, "shares_at_the_fermi_level_percent": {"Sc 3d": 86, "S 3p": 3, "Bi 6p": 1, "the rest": 9}, "states_at_the_fermi_level_per_eV_per_atom_of_its_element": {"Bi 6s": 0.006, "Bi 6p": 0.069, "Sc 3d": 0.82, "S 3p": 0.049}}, "ground_state": {"method": "r²SCAN", "program": "our DFT code", "energy_above_hull_meV_per_atom": 17, "magnetic_order": "none"}, "notes_on_the_results": {"notes": ["Part of Sc 3d lies far down, among the s bands, which pull its lower mark down to −8.7 eV, so that isn't given as a value.", "Within 1.5 eV of the Fermi level the density of states, per eV and atom and averaged over about 0.1 eV, is highest (1.48) at the upper end of that range. Within 1.5 eV of the Fermi level it is lowest (0.21) at −1.40 eV."]}, "run_times": {"this_property": ["Our DFT code, r²SCAN single point with density of states (22 atoms, 300 k-points, 1,296-point k-mesh for the density of states): 2.1 min on 16 vCPUs (AMD EPYC)."]}}